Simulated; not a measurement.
{"formula": "Ge2TeSe", "space_group": "Pm", "property": "pair of antisites", "of": {"defect": "Ge and Te on each other's sites", "ends_as": "another defect, in which an exchanged atom lies far from the site that it was given", "charge": 0}, "method": {"name": "r²SCAN+rVV10 supercell, relaxed in a fixed cell", "program": "dft", "known_error": "It wasn't checked against measurement; in seven tests a larger cell changed it by up to 0.34 eV, and may change it by more where the two atoms aren't neighbours or leave their sites."}, "notes": ["Two nearby atoms of unlike elements, from among Ge and Te, were exchanged in a supercell of 64 atoms that repeats every 11.8 Å, and all atoms were relaxed in the fixed cell.", "An element's sites are numbered in the order in which the structure lists them.", "The values leave out spin–orbit coupling."], "caution": "The crystal's structure or ground state is in some doubt; see the notes after the results.", "structure": {"cell": {"a": 4.276, "b": 4.045, "c": 5.91, "beta": 94.32}, "sites": [["Ge", "1a", 0, 0, 0], ["Ge", "1b", 0.4645, 0.5, 0.4688], ["Te", "1a", 0.9223, 0, 0.5162], ["Se", "1b", 0.3965, 0.5, 0.03]], "relaxed_in": "r²SCAN+rVV10", "starting_structure": "an ordered model of a disordered alloy, made by putting other elements into a structure from the Materials Project or the Crystallography Open Database and relaxing it with the learned potential PET-OMat"}, "values": {"energy_to_exchange_two_nearby_atoms_eV": 0.94}, "ground_state": {"method": "r²SCAN+rVV10", "program": "dft", "energy_above_hull_meV_per_atom": 58, "magnetic_order": "none"}, "notes_on_the_results": {"notes": ["The cheapest pair is Ge1–Te (3.09 Å), whose exchange takes 0.94 eV.", "The exchanged Te ends 1.5 Å from the site that it was given, so the energy is that of what the swap turns into, and not of a plain pair of antisites. The distances that shorten by 0.4 Å or more, to under 3.6 Å, are 1 Ge–Te from 3.09 to 2.59 Å, 2 Ge–Se from 3.29 to 2.60 Å, 2 Ge–Te from 3.86 to 2.89 Å, 2 Ge–Se from 3.29 to 2.75 Å, 1 Ge–Te from 4.28 to 3.35 Å and 2 Ge–Se from 4.40 to 3.48 Å. Besides, 1 Te and 1 Ge move by 1.2 to 1.5 Å.", "The swap is set against the supercell relaxed without it, which lies 0.02 eV above the undistorted crystal. A learned potential (PET-OMat) gave DFT its first guesses, and found no other low minimum by pushing the atoms around this pair, leaving aside any in which it goes back. Also relaxed: Ge1–Te (2.85 Å), 0.02 eV higher; Ge2–Te (2.81 Å), 0.17 eV higher; Ge2–Te (3.10 Å), 0.66 eV higher. Part of that comparison is only on the relaxation's coarser k-points.", "The remaining notes are on the crystal's structure and ground state.", "The ground state's bands, in r²SCAN+rVV10, touch or overlap only slightly, and that functional can close a real gap."]}, "run_times": {"this_property": ["The learned potential PET-OMat, relaxations of a supercell with an antisite pair (64 atoms, 4 defect positions): 37 s on 16 vCPUs (AMD EPYC).", "r²SCAN+rVV10 relaxation in a fixed cell, 4 runs (64 atoms, 8 k-points): from 63 s (6 steps) to 6.0 min (8 steps) on 16 vCPUs, summing to 9.7 min.", "r²SCAN+rVV10 relaxation in a fixed cell (64 atoms, 8 k-points, 5 steps): 5 s on one H100 GPU.", "r²SCAN+rVV10 single point, 7 runs (64 atoms): from 56 s to 93 s (both of those: 8 k-points, spin-polarised) on 16 vCPUs, summing to 8.6 min.", "r²SCAN+rVV10 single point, 4 runs (64 atoms): from 5 s (8 k-points, spin-polarised) to 5 s (32 k-points) on one H100 GPU, summing to 20 s.", "r²SCAN+rVV10 single point, 2 runs (4 atoms): 8 s (128 k-points) and 15 s (512 k-points) on 4 vCPUs (AMD EPYC).", "Together these used 5.0 vCPU-hours and 25 s of an H100.", "Its runs, timed or not, include those on the perfect crystal."]}}